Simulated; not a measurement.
{"formula": "La2Rh4AuSb3", "space_group": "P-4m2", "property": "optical response and colour of a metal", "method": {"name": "r²SCAN", "program": "dft", "known_error": "In our tests on 21 metals, its reflectance near 633 nm missed the measured one by 4 percentage points in the median, but by 19 to 28 in copper, TiN and AuAl₂, and in an earlier test by 38 in VN."}, "notes": ["The spectrum is that of independent particles, without local fields or spin–orbit coupling. The free electrons' damping isn't calculated, but taken as 0.1 eV. The transitions between bands are smeared by 0.1 eV, and their lifetimes, which would smooth peaks and dips, are left out.", "A reflectance is a flat surface's at normal incidence, and the colour is that of its mirror reflection in daylight. They and ε are means over polarisations. The film is free-standing and has that mean ε, and the sunlight is AM1.5G. The sphere is far smaller than the wavelength, and a value for a range is a mean over photon energy.", "r²SCAN misplaces the f levels of La, so the transitions from or to them are unreliable.", "The lowest plasmon is taken as the first energy at which ε₁ rises through zero with an ε₂ under 2, or under 5 if that zero is sharp. The strongest peak of energy loss can lie far higher. Over 8 eV ε₁ often grazes zero, so the plasmon can be many eV wide, and another zero could have counted. Its energy hasn't been tested against measurement."], "structure": {"cell": {"a": 4.418, "c": 10.926}, "sites": [["La", "2g", 0, 0.5, 0.2614], ["Rh", "1a", 0, 0, 0], ["Rh", "1b", 0.5, 0.5, 0], ["Rh", "2g", 0, 0.5, 0.6371], ["Au", "1c", 0.5, 0.5, 0.5], ["Sb", "1d", 0, 0, 0.5], ["Sb", "2g", 0, 0.5, 0.8687]], "relaxed_in": "r²SCAN", "starting_structure": "a calculated one from the Alexandria database"}, "values": {"unscreened_plasma_energy_of_free_electrons_eV": 3.1, "least_unscreened_plasma_energy_over_polarisations_eV": 2.18, "polarisation_of_plasmon_and_onset": "across c", "lowest_plasmon_eV": 13.41, "interband_onset_eV": null, "reflectance_percent": {"450 nm": 47, "550 nm": 49, "633 nm": 46, "650 nm": 47}, "permittivity_at_633_nm": {"ε1": 3.2, "ε2": 15}, "interband_ε2": {"0.5 eV": 47, "0.75 eV": 40, "1 eV": 34, "1.25 eV": 26, "1.5 eV": 19, "2 eV": 16, "3 eV": 11, "5 eV": 8.0}, "colour_CIELAB": {"L*": 75, "a*": -3, "b*": 1, "C*": 3}, "sunlight_absorbed_by_an_opaque_piece_percent": 47, "daylight_through_a_10_nm_film_percent": 27, "width_of_hyperbolic_range_eV": 0.0, "absorption_of_a_small_sphere_in_water_um2_per_um3": {"400 to 700 nm": 18, "700 to 1350 nm": 6.2}, "mean_interband_ε2_from_800_to_2500_nm": 32}, "ground_state": {"method": "r²SCAN", "program": "dft", "energy_above_hull_meV_per_atom": 12, "magnetic_order": "none"}, "notes_on_the_results": {"notes": ["The free electrons' plasma energy is 3.10 eV (3.5 across c and 2.2 along c). The plasmon is given for light polarised across c, where the crystal conducts best. That polarisation's ε₁ first rises through zero at 0.82 eV, but with an ε₂ of 30 that is too damped to count as a plasmon. The lowest zero that is sharp, or has little loss, is the plasmon at 13.41 eV. By axis, the lowest plasmons are: none under 8 eV (a zero at 0.82 eV is too damped) across c and 6.71 eV (a zero at 0.22 eV is too damped) along c.", "For light polarised across c, the ε₂ of the transitions between bands is already over 1 at 0.3 eV, the lowest energy that is looked at, so no onset is given. A clear window, in which it stays under 1 just above the plasmon, is looked for only where the plasmon lies under 5 eV.", "The absorption of a small sphere of it in water has no strong, clear peak between 0.5 and 5 eV, but rises to 49 μm² per μm³ by 5 eV. The sphere's plasmon needs ε₁ near −3.5 and a small ε₂.", "From 0.87 eV to 1.79 eV, ε₁ is negative for one polarisation and positive for another, and that is the widest of several such stretches. But to count as hyperbolic it has to be larger in size than ε₂ in both, and no such range is 0.05 eV wide. Within that stretch it comes nearest at 1.56 eV, where ε is 3.0 + 19i across c and −3.4 + 18i along c."]}, "run_times": {"this_property": ["r²SCAN single point with independent-particle optics (10 atoms, 294 k-points, 147-point k-mesh for the optics, 184 bands, k·p interpolation between the k-points): 1.7 min on 4 vCPUs (AMD EPYC)."]}}